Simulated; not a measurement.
{"formula": "Mg3Au2Zn7", "space_group": "R-3m", "property": "relaxed structure and formation energy", "method": {"name": "r²SCAN", "program": "dft", "known_error": "On alloys and other crystals with few anions or none in our tests, it missed measured formation enthalpies by 0.05 eV per atom and volumes by 1.5% on average. Its competing phases and elements may have used any of our builds. Put on one zero, their energies agreed within 0.13 meV per atom in nine of ten, but about one magnetic run in fifty ended in another state."}, "notes": ["A learned potential took the relaxation's first steps, and DFT finished it. No distortion of lower symmetry was looked for, except any that an order of spins or orbitals brings, so the crystal may be unstable against one.", "The values with spin–orbit coupling rest on a further run, with no atom moved. All the others leave it out.", "The hull is built from a list of measured and predicted phases of these elements, in the same method. Most of those were relaxed by a learned potential and then loosely by DFT, which in a few left the potential's cell as it was.", "In our tests the cohesive energies of 22 transition metals missed by 0.4 eV per atom on average, and a compound carries its elements' errors in proportion.", "The states at the Fermi level are averaged over about 0.1 eV.", "A label such as Mg1 counts that element's sites, in the structure's order.", "The formation energy is relative to hcp Mg, fcc Au and hcp Zn.", "Our list of phases has no other structure of this formula, so none was compared."], "structure": {"cell": {"a": 5.15, "c": 25.774}, "sites": [["Mg", "3a", 0, 0, 0], ["Mg", "6c", 0, 0, 0.1451], ["Au", "6c", 0, 0, 0.334], ["Zn", "3b", 0, 0, 0.5], ["Zn", "18h", 0.1646, 0.8354, 0.2465]], "relaxed_in": "r²SCAN", "before_relaxation": {"source": "a calculated one from the Alexandria database", "space_group": "R-3m", "cell": {"a": 5.194, "c": 26.378}, "sites": [["Mg", "3a", 0, 0, 0], ["Mg", "6c", 0, 0, 0.1447], ["Au", "6c", 0, 0, 0.3341], ["Zn", "3b", 0, 0, 0.5], ["Zn", "18h", 0.1645, 0.8355, 0.2465]]}}, "values": {"formation_energy_eV_per_atom": -0.218, "energy_above_hull_meV_per_atom": 38, "cohesive_energy_eV_per_atom": 2.07, "band_gap_eV": 0.0, "states_at_fermi_level_per_eV_per_atom": 0.2, "unenhanced_sommerfeld_coefficient_mJ_per_K2_per_mol_of_atoms": 0.48, "density_g_per_cm3": 7.78, "volume_Å3_per_atom": 16.44, "magnetic_order": "none", "formation_energy_with_spin_orbit_eV_per_atom": -0.225, "band_gap_with_spin_orbit_eV": 0.0, "states_at_fermi_level_with_spin_orbit_per_eV_per_atom": 0.2, "dimensions_of_bonding": 3, "is_polar": false, "nearest_neighbours_Å": {"Zn–Zn": 2.54, "Au–Zn": 2.68, "Mg–Au": 2.97, "Mg–Zn": 2.98}, "neighbours": {"Mg1": "6 Au at 2.97 Å and 12 Zn at 3.41 Å", "Mg2": "12 Zn (6 at 2.98, 3 at 3.00 and 3 at 3.03 Å) and 3 Mg at 3.17 Å", "Au": "6 Zn (3 at 2.68 and 3 at 2.69 Å), 3 Mg at 2.97 Å and 3 Au at 2.97 Å", "Zn1": "6 Zn at 2.55 Å and 6 Mg at 3.03 Å [icosahedron]", "Zn2": "5 Zn (2 at 2.54, 1 at 2.55 and 2 at 2.61 Å), 2 Au at 2.68 and 2.69 Å and 5 Mg (2 at 2.98, 1 at 3.00 and 2 at 3.41 Å) [distorted icosahedron]"}, "lowest_mixture_of_other_formulas": [{"formula": "Mg2Zn11", "space_group": "Pm-3", "share_of_atoms": 0.464, "formation_energy_eV_per_atom": -0.084, "structure_is_from": "the Materials Project"}, {"formula": "MgAuZn", "space_group": "Cmcm", "share_of_atoms": 0.464, "formation_energy_eV_per_atom": -0.421, "structure_is_from": "Alexandria"}, {"formula": "Mg2AuZn3", "space_group": "R-3m", "share_of_atoms": 0.071, "formation_energy_eV_per_atom": -0.299, "structure_is_by_analogy": true}], "energy_above_that_mixture_meV_per_atom": 38}, "notes_on_the_results": {"notes": ["No lower state came from starting with parallel spins.", "Its electrons could fill whole bands, but these overlap the next by at least 1.09 eV."]}, "run_times": {"relaxation_and_ground_state": ["The learned potential PET-MAD, first guess at the structure, which DFT may not use (12 atoms): 15 s on 4 vCPUs (AMD EPYC).", "r²SCAN single point, 5 runs (12 atoms): from 11 s (49 k-points, spin-polarised) to 22 s (500 k-points) on 4 vCPUs (AMD EPYC), summing to 77 s.", "r²SCAN relaxation (12 atoms, 242 k-points, 4 steps): 8 s on 16 vCPUs (AMD EPYC).", "r²SCAN single point with band energies (12 atoms, 256 k-points, bands at 150 k-points): 15 s on 16 vCPUs (AMD EPYC).", "r²SCAN single point with density of states (12 atoms, 108 k-points, 864-point k-mesh for the density of states): 12 s on 16 vCPUs (AMD EPYC).", "r²SCAN+SOC single point with density of states (12 atoms, 108 k-points, 864-point k-mesh for the density of states): 22 s on 16 vCPUs (AMD EPYC).", "Together these used 21 vCPU-minutes."]}}